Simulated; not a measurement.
{"formula": "MgCoCm2O6", "space_group": "P2_1/c", "property": "band gap", "method": {"name": "HSE06, without phonons or spin–orbit coupling, but for the values that name the coupling", "program": "dft", "known_error": "We have no test on such magnets, and in our tests on four magnetic dioxides of actinides HSE06 missed the measured gap by 0.3 eV on average."}, "notes": ["Excitations within a partly filled d shell can absorb light far below this gap.", "That is with the moments along c, and is only an estimate, since a magnet's band edges may be other states in the two methods.", "Coordinates of k are in the reciprocal axes of the conventional cell.", "The remaining notes are on the crystal's structure and ground state.", "Nearly all the compounds of Cm from which the hull is built are copies of like elements' compounds, so a missing competing phase is likelier than usual.", "r²SCAN+U can choose the wrong magnetic order, or give one to a crystal that really has none."], "caution": "The crystal's structure or ground state is in some doubt; see the notes after the results.", "structure": {"cell": {"a": 5.371, "b": 5.479, "c": 9.315, "beta": 125.04}, "sites": [["Mg", "2a", 0, 0, 0], ["Co", "2d", 0.5, 0, 0.5], ["Cm", "4e", 0.2622, 0.049, 0.7499], ["O", "4e", 0.1782, 0.0204, 0.2607], ["O", "4e", 0.2644, 0.7008, 0.0429], ["O", "4e", 0.3458, 0.2211, 0.0451]], "relaxed_in": "r²SCAN+U (U = 2.3 eV on Co)", "starting_structure": "a guess, made by putting other elements into another crystal's structure, with its cell estimated from like compounds, by learned potentials and a fit to DFT's volumes"}, "values": {"band_gap_eV": 2.55, "gap_type": "indirect", "valence_top_at": "zone-boundary point k = (0.5, 0, −0.5)", "conduction_bottom_at": "zone-boundary point k = (0.5, 0.5, −0.5)", "least_direct_gap_eV": 2.62, "least_direct_gap_at": "zone-boundary point k = (0.5, 0.5, −0.5)", "band_gap_with_spin_orbit_eV": 2.1, "sizes_of_the_largest_moments_within_atomic_spheres_μB": {"Cm": 6.43, "Co": 1.02}}, "ground_state": {"method": "r²SCAN+U", "program": "dft", "energy_above_hull_meV_per_atom": 34, "band_gap_eV": 1.18, "band_gap_with_spin_orbit_eV": 0.73, "magnetic_order": "antiferromagnetic", "kind_of_order_is_decided_in_this_method": false}, "notes_on_the_results": {"notes": ["The gap with spin–orbit coupling is HSE06's, less the 0.45 eV that the coupling takes from the gap in r²SCAN+U on this structure.", "The remaining notes are on the crystal's structure and ground state.", "The magnetic order is undecided, since the lowest states are too close to rank with confidence."]}, "run_times": {"this_property": ["HSE06 single point with band energies (20 atoms, 36 k-points, bands at 8 k-points, spin-polarised): 20 min on 16 vCPUs (Intel Xeon)."]}}